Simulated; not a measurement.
{"formula": "Rb2TlZrOF5", "space_group": "I4mm", "property": "band gap", "method": {"name": "HSE06, without phonons or spin–orbit coupling, but for the values that name the coupling", "program": "dft", "known_error": "In our tests on ten halides of Tl or Pb, HSE06 without spin–orbit coupling missed the measured gap by 0.3 eV on average, either way."}, "notes": ["HSE06's band edges were sought on its k-mesh, at points where the ground state's bands lie at or near their edges, and where its own levels pointed to a narrower gap. So a place that symmetry doesn't fix is usually taken from those bands, and is only rough.", "The change that spin–orbit coupling makes to the gap is from HSE06 made self-consistent with it.", "In our tests on five halides of Tl or Pb, HSE06's gap with the coupling was 0.4 to 1.0 eV narrower than the measured one.", "Coordinates of k are in the reciprocal axes of the conventional cell."], "structure": {"cell": {"a": 6.629, "c": 9.349}, "sites": [["Rb", "4b", 0, 0.5, 0], ["Tl", "2a", 0, 0, 0.223], ["Zr", "2a", 0, 0, 0.7501], ["O", "2a", 0, 0, 0.952], ["F", "2a", 0, 0, 0.5197], ["F", "8c", 0.2175, 0.2175, 0.721]], "relaxed_in": "r²SCAN", "starting_structure": "a calculated one from the Alexandria database"}, "values": {"band_gap_eV": 5.24, "gap_type": "indirect", "valence_top_at": "zone-boundary point k = (0.5, 0, 0.5)", "conduction_bottom_at": "near k = (0.26, 0.26, 0)", "least_direct_gap_eV": 5.32, "least_direct_gap_at": "zone-boundary point k = (0.5, 0, 0.5)", "band_gap_with_spin_orbit_eV": 5.06, "gap_type_with_spin_orbit": "indirect, but nearly direct", "least_direct_gap_with_spin_orbit_eV": 5.08}, "ground_state": {"method": "r²SCAN", "program": "dft", "energy_above_hull_meV_per_atom": 74, "band_gap_eV": 4.5, "band_gap_with_spin_orbit_eV": 4.29, "magnetic_order": "none"}, "run_times": {"this_property": ["HSE06 single point with band energies, 2 runs (10 atoms): 5 s (16 k-points, bands at 3 k-points) and 19 s (3×3×3 k-mesh, bands at 6 k-points) on 16 vCPUs.", "HSE06+SOC single point with band energies (10 atoms, 16 k-points, bands at 3 k-points): 97 s on 16 vCPUs (Intel Xeon).", "Together these used 32 vCPU-minutes."]}}